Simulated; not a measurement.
{"formula": "BaSn2O3", "space_group": "C2", "property": "electric field gradients and quadrupole couplings", "method": {"name": "r²SCAN", "program": "dft", "known_error": "In our tests on 74 crystals, 83 quadrupole couplings of various elements lay typically 10% from the measured ones, and within 25% four times in five, though small ones can be far off."}, "notes": ["The gradients are for atoms at rest. Vzz is the tensor's principal value of largest size. A coupling is the size of eQVzz/h, for the isotope's tabulated quadrupole moment Q (Stone, IAEA, INDC(NDS)-0833, 2021). A site's number counts its element's sites in the structure's order.", "Spin–orbit coupling is left out, which can move the gradients at and beside Sn. In our tests it moved some heavy elements' by next to nothing, and Bi's in Bi₂Se₃ by over half.", "The remaining notes are on the crystal's structure and ground state.", "The gap in r²SCAN is typically 20 to 30% too narrow, by our tests."], "caution": "Some of these results are doubtful; see the notes after them.", "structure": {"cell": {"a": 10.731, "b": 5.851, "c": 8.148, "beta": 92.01}, "sites": [["Ba", "2a", 0, 0, 0], ["Ba", "2b", 0, -0.0066, 0.5], ["Sn", "4c", 0.1772, 0.5013, 0.7225], ["Sn", "4c", 0.1781, 0.4699, 0.1982], ["O", "4c", 0.1396, 0.8496, 0.7587], ["O", "4c", 0.1401, 0.1289, 0.2627], ["O", "4c", 0.163, 0.3767, 0.9549]], "relaxed_in": "r²SCAN", "starting_structure": "a calculated one from the Open Quantum Materials Database"}, "values": {"sites": {"Ba1": {"Vzz_1e21_V_per_m2": 13.7, "asymmetry": 0.95, "isotope": "137Ba", "quadrupole_coupling_size_MHz": 78.1, "highest_NQR_line_MHz": 44.6}, "Ba2": {"Vzz_1e21_V_per_m2": -21.9, "asymmetry": 0.86, "isotope": "137Ba", "quadrupole_coupling_size_MHz": 125, "highest_NQR_line_MHz": 69.7}, "Sn1": {"Vzz_1e21_V_per_m2": -26.1, "asymmetry": 0.56}, "Sn2": {"Vzz_1e21_V_per_m2": -28.5, "asymmetry": 0.44}, "O1": {"Vzz_1e21_V_per_m2": 5.87, "asymmetry": 0.6, "Vzz_axis": "at 39° to its shortest bond (to Sn)", "isotope": "17O", "quadrupole_coupling_size_MHz": 3.63, "highest_NQR_line_MHz": 1.03}, "O2": {"Vzz_1e21_V_per_m2": 6.0, "asymmetry": 0.65, "Vzz_axis": "at 36° to its shortest bond (to Sn)", "isotope": "17O", "quadrupole_coupling_size_MHz": 3.71, "highest_NQR_line_MHz": 1.04}, "O3": {"Vzz_1e21_V_per_m2": 7.59, "asymmetry": 0.11, "Vzz_axis": "along c", "isotope": "17O", "quadrupole_coupling_size_MHz": 4.7, "highest_NQR_line_MHz": 1.41}}}, "ground_state": {"method": "r²SCAN", "program": "dft", "energy_above_hull_meV_per_atom": 92, "magnetic_order": "none"}, "notes_on_the_results": {"notes": ["By Löwdin's projections, O1's p orbital along the axis of Vzz holds 1.57 electrons, and the two across it 1.73 each on average; O2's p orbital along the axis of Vzz holds 1.57 electrons, and the two across it 1.73 each on average; O3's p orbital along the axis of Vzz holds 1.52 electrons, and the two across it 1.76 each on average. These counts move charge from anions to cations, so they compare only between sites with like neighbours, and to about 0.03 electron. In our tests such counts followed large changes of a gradient, but not always those of about 10%.", "Where the asymmetry is near 1, Vzz's sign and axis say little.", "The remaining notes are on the crystal's structure and ground state.", "Another structure of this formula, one from OQMD in space group C2/c, lies 8 meV per atom below the crystal."]}, "run_times": {"this_property": ["r²SCAN single point with electric field gradients (12 atoms, 160 k-points): 26 s on 4 vCPUs (AMD EPYC).", "r²SCAN single point (12 atoms, 160 k-points): 32 s on 4 vCPUs (AMD EPYC).", "Together these used 3.9 vCPU-minutes."]}}